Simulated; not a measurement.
{"formula": "Pd4SnB", "space_group": "Cmc2_1", "property": "orbital make-up of the electronic states", "method": {"name": "r²SCAN, with Löwdin's projections of the states", "program": "our DFT code", "known_error": "In our tests on 61 crystals, our DFT code and VASP agreed within 0.05 eV on a centre and 1 point on a share nine times in ten, but another choice of orbitals often changes a share by 10 to 60% of itself, and typically moves a centre by 0.1 eV, or by 0.3 for an early metal's d and 0.7 for a metal's p."}, "notes": ["Our DFT code projects the states on free atoms' orbitals, made orthogonal by Löwdin's method, and our own script averages over energy, so counts and shares are approximate.", "A shell's centre is the mean energy of the middle 80% of its filled states, over all its element's atoms, and its marks are the means around their 10% and 90% points. Its count includes its share of the bonds, so a formally empty shell has one too.", "Energies are from the Fermi level, and states are counted down to −12 eV, or −17 for Sn 5s, Sn 5p and B 2p. A shell may have gaps between its marks, so its centre is a mean and needn't be a level. Weight in a distant band can pull a mark far out, and the centre too.", "Densities of states are of both spins, and are converged to about 5%, except beside narrow peaks and in dips. Those at the Fermi level are averaged over about 0.1 eV, so beside a steep edge they take in its tail.", "The rest of the states lies in shells that aren't named, such as most elements' outer s, or in no orbital, as between the atoms. Most metals' empty p shells aren't projected on, so their neighbours' counts and shares take in part of that weight.", "These states are calculated without spin–orbit coupling, which would split Sn 5p."], "structure": {"cell": {"a": 4.36, "b": 14.92, "c": 5.635}, "sites": [["Pd", "4a", 0, 0.0283, 0], ["Pd", "4a", 0, 0.1741, 0.3783], ["Pd", "4a", 0, 0.2101, 0.8752], ["Pd", "4a", 0, 0.4104, 0.1373], ["Sn", "4a", 0, 0.3689, 0.6228], ["B", "4a", 0, 0.0971, 0.6715]], "relaxed_in": "r²SCAN", "starting_structure": "a calculated one from the Alexandria database"}, "values": {"filled_shells": {"Pd 4d": {"electrons_per_atom": 9.3, "centre_eV": -3.4, "lower_mark_eV": -5.6, "upper_mark_eV": -1.7}, "Sn 5s": {"electrons_per_atom": 1.4, "centre_eV": -8.1, "lower_mark_eV": -9.5, "upper_mark_eV": -2.1}, "Sn 5p": {"electrons_per_atom": 2.6, "centre_eV": -3.79, "lower_mark_eV": -5.9, "upper_mark_eV": -0.7}, "B 2p": {"electrons_per_atom": 2.3, "centre_eV": -5.01, "lower_mark_eV": -6.6, "upper_mark_eV": -1.3}}, "states_at_the_fermi_level_per_eV_per_atom": 0.36, "mean_states_per_eV_per_atom_in_ranges_from_the_fermi_level": {"−1.5 to 0 eV": 0.38, "−0.3 to 0 eV": 0.33, "0 to 0.3 eV": 0.33, "0 to 1.5 eV": 0.3}, "shares_at_the_fermi_level_percent": {"Pd 4d": 44, "Sn 5p": 22, "B 2p": 13, "Sn 5s": 5, "the rest": 16}, "states_at_the_fermi_level_per_eV_per_atom_of_its_element": {"Pd 4d": 0.24, "Sn 5s": 0.098, "Sn 5p": 0.47, "B 2p": 0.29}}, "ground_state": {"method": "r²SCAN", "program": "our DFT code", "energy_above_hull_meV_per_atom": 72, "magnetic_order": "none"}, "notes_on_the_results": {"notes": ["Within 1.5 eV of the Fermi level the density of states, per eV and atom and averaged over about 0.1 eV, is highest (1.04) at the lower end of that range. Within 1.5 eV of the Fermi level it is lowest (0.25) at +0.50 eV."]}, "run_times": {"this_property": ["Our DFT code, r²SCAN single point with density of states (12 atoms, 567 k-points, 3,072-point k-mesh for the density of states): 65 s on 16 vCPUs (AMD EPYC)."]}}